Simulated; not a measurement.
{"formula": "CrTeS4", "space_group": "P2/m", "property": "magnetic ground state among collinear orders", "method": {"name": "r²SCAN+rVV10", "program": "dft", "known_error": "On metals of V to Ni other than oxides and halides in our tests, it told rightly whether a magnet has a net moment or is an antiferromagnet in 82 of 96, made strong magnets' net moments 14% too large on average, and gave moments to 13 of 22 that have no magnetic order. Its competing phases and elements may have used any of our builds. Put on one zero, their energies agreed within 0.13 meV per atom in nine of ten, but about one magnetic run in fifty ended in another state."}, "notes": ["The moments are spins alone, and a site's is that within a sphere whose radius is about 0.4 of its atom's shortest bond.", "A label such as S1 counts that element's sites, in the structure's order.", "The values with spin–orbit coupling rest on a further run, with no atom moved and the spins started along c. All the others leave it out.", "Plain r²SCAN's moments in the antiferromagnetic metals that we tested were about right where the measured ones are large, but 1 to 2 μB too high where those are about 2 μB or less. Plain r²SCAN also gives moments, small or large, to many metals that have no magnetic order."], "caution": "Some of these results are doubtful; see the notes after them.", "values": {"magnetic_order": "antiferromagnetic", "kind_of_order_is_decided_in_this_method": false, "net_moment_μB_per_formula_unit": 0.0, "site_moments_μB": {"Cr": [2.54, -2.54], "Te": [0.03, -0.03], "S1": [0.12, -0.12], "S2": [0.15, -0.15]}, "with_spin_orbit": {"sizes_of_spin_moments_μB": {"Cr": 2.54, "S": 0.14}}, "without_it_on_the_same_k_points": {"sizes_of_spin_moments_μB": {"Cr": 2.54, "S": 0.14}}, "list_of_orders": [{"order": "the ground state's order (spins opposed in none of the Cr–Cr pairs at 3.57 Å, all at 5.71 Å, none at 6.23 Å and none at 7.17 Å)", "energy_meV_per_magnetic_atom": -1.3}, {"order": "spins opposed in none of the Cr–Cr pairs at 3.57 Å, half at 5.71 Å, none at 6.23 Å and none at 7.17 Å", "energy_meV_per_magnetic_atom": -0.3}, {"order": "parallel spins", "energy_meV_per_magnetic_atom": 0}, {"order": "spins opposed in none of the Cr–Cr pairs at 3.57 Å, all at 5.71 Å, half at 6.23 Å and half at 7.17 Å", "energy_meV_per_magnetic_atom": 92}, {"order": "spins opposed in none of the Cr–Cr pairs at 3.57 Å, all at 5.71 Å, all at 6.23 Å and all at 7.17 Å", "energy_meV_per_magnetic_atom": 149}]}, "structure": {"cell": {"a": 6.225, "b": 3.571, "c": 5.688, "beta": 91.7}, "sites": [["Cr", "1a", 0, 0, 0], ["Te", "1e", 0.5, 0.5, 0], ["S", "2m", 0.3134, 0, 0.2528], ["S", "2n", 0.1441, 0.5, 0.7661]], "relaxed_in": "r²SCAN+rVV10", "starting_structure": "a calculated one from the Alexandria database"}, "ground_state": {"method": "r²SCAN+rVV10", "program": "dft", "energy_above_hull_meV_per_atom": 48}, "notes_on_the_results": {"notes": ["By their coarse meshes of k-points, the list's energies can be several meV off.", "The magnetic order is undecided, since the lowest states are too close to rank with confidence. One of them has a net moment of 2.1 μB per formula unit, and the values are for another. Spins are parallel out to 3.57 Å, and opposed in all of the Cr–Cr pairs at 5.69 Å and in none at 6.23 Å. The spins form alternating (001) layers, 5.7 Å apart. The pairs that Te bridges at over 140° are Cr–Te–Cr at 7.18 Å (180°), all parallel.", "This is the lowest state found from 16 collinear starts. The list's distances and energies, per Cr, are from rougher runs with fewer k-points, on the structure relaxed from parallel spins. With the two compared states relaxed and with the full k-points, this state lies 2.1 meV per Cr below parallel spins. The list leaves out further states, from +152 up.", "The ground state's bands, in r²SCAN+rVV10, touch or overlap only slightly, and that functional can close a real gap."]}}